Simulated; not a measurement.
{"formula": "Li3Bi2ScS6", "space_group": "C2/m", "property": "Bader charges", "method": {"name": "r²SCAN, with Bader's analysis of the density", "program": "our DFT code", "known_error": "In our tests on over 100 crystals, our DFT code's and VASP's mean charges of an element differed by 0.01 e in the median, and by about 0.3 e at most, in perchlorates, where our DFT code's match a calculation with all the electrons."}, "notes": ["A Bader charge is not an oxidation state: in a salt it's usually smaller, and in an alloy it also counts how the atoms share the space.", "Our own script averages the atoms' charges, and gives any maximum of the density on a bond between two like atoms of a non-metal or metalloid to those atoms.", "The values leave out spin–orbit coupling.", "The remaining notes are on the crystal's structure and ground state.", "Without spin–orbit coupling, the gap in r²SCAN of a compound of Pb, Bi or Po can be far wider than the real one, as it is in PbTe and Bi₂Te₃.", "With spin–orbit coupling a gap in r²SCAN is usually too narrow, so it needn't be nearer the real one than the gap without."], "structure": {"cell": {"a": 6.746, "b": 11.701, "c": 6.603, "beta": 109.94}, "sites": [["Li", "2a", 0, 0, 0], ["Li", "4g", 0, 0.334, 0], ["Bi", "4h", 0, 0.1666, 0.5], ["Sc", "2d", 0, 0.5, 0.5], ["S", "4i", 0.2702, 0, 0.7489], ["S", "8j", 0.2409, 0.3437, 0.7528]], "relaxed_in": "r²SCAN", "starting_structure": "a calculated one from the Alexandria database"}, "values": {"mean_charges_e": {"Li": 0.91, "Bi": 1.39, "Sc": 1.89, "S": -1.23}, "mean_basin_volumes_Å3": {"Li": 4.0, "Bi": 20.8, "Sc": 10.3, "S": 30.2}}, "ground_state": {"method": "r²SCAN", "program": "our DFT code", "energy_above_hull_meV_per_atom": 15, "magnetic_order": "none"}, "run_times": {"this_property": ["Our DFT code, r²SCAN single point with Bader charges (12 atoms, 180 k-points): 36 s on 4 vCPUs (Intel Xeon)."]}}